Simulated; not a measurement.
{"film": "amorphous InGaZnO₄ (cooled at 3 K/ps)", "defect": "one added H", "method": "Plane-wave PAW DFT in VASP 6.6.1, with the potentials In_d, Ga_d_GW, Zn, O and H, at 450 eV, in a periodic amorphous cell of about 72 metal atoms, made self-consistent at the one k-point (¼, ¼, ¼). Each run begins with a rough one in PBEsol, which in a charged cell gives a BRMIX warning, as it starts from neutral atoms. Every run is a single point at a structure that r²SCAN relaxed in our DFT code, in a cell that a learned potential had quenched. A defect's structure is a minimum from a search about one site. It needn't be the lowest there, nor its charge the stable one. The cell has one defect for about 100 O, and a uniform background cancels any charge. Its O are matched to the perfect film's by the least movement, which also names any vacant site, and a distance from the defect is from the nearest of that site and its H. r²SCAN and LAK are meta-GGAs, and HSE06 is a screened hybrid. A shift is a core electron's binding energy, as XPS sees it, less its element's mean in the perfect cell. An initial-state shift has no hole, and is that of the depth of r²SCAN's 1s level, for the metals too. A shift with the hole comes from the cost in total energy of taking an electron from one atom's O 1s, In 3d, Ga 2p or Zn 2p shell and out of the cell, while the valence electrons relax, without spin, and the atoms and the other core electrons are held. That cost less the 1s level's depth is set against its mean over eight O, or two atoms of that metal, drawn at random from the perfect cell, and the difference is added to the initial-state shift. A defect's cell is aligned with the perfect one on the levels of the half of the atoms that lie furthest from the defect. The atoms described are any hydroxyl's O, the nearest metal to any H on metal and, where electrons are trapped, the nearby metal or pair of metals whose spheres gain most s electrons in r²SCAN. Beside an H, those must also match the metals that hold the electrons in our DFT code. If that leaves no O or no metal, the most changed one is added, which is that within 4 Å whose 1s level the defect moves most, up or down. In, Ga and Zn count as bonded to O within 2.65, 2.35 and 2.5 Å, and to H within 2.45, 2.2 and 2.25, and H to O within 1.3.", "film's_making": "The film is modelled by 8 cubic, periodic and stoichiometric cells of 168 atoms, with no surface and no hydrogen of their own. A learned potential cooled each from a melt, at 3 K/ps from 1,900 to 700 K, at no pressure. r²SCAN relaxed the cells to zero pressure, though a cube keeps a shear stress of about 1 GPa, and aged them: it put a vacancy (neutral, and +2) or a proton at each O, or a hydride beside each metal atom, relaxed, undid that and relaxed again, and kept any form that was over 0.04 eV lower with no O–O or metal–metal bond. A wider search can still find lower ones. A sputtered or ALD film isn't made so, and its structure may differ.", "known_errors": "An initial-state shift can have the wrong sign beside a defect: in our first 450 or so defects, r²SCAN's hole added 0.4 to 1.0 eV at a hydroxyl, and took 0.3 to 1.0 eV from a metal with trapped electrons, 0.2 ± 0.1 from a hydride's metal and 0.1 ± 0.2 from an O beside a vacancy. Beside a charged defect that was alone, with no free carriers, the shifts would be roughly 0.2 eV higher for each positive charge and lower for each negative one, which can be 100% of them, and that isn't added. The few drawn atoms leave the zero of the shifts with a hole unsure by about 0.04 eV, or 8% of a shift of 0.5 eV. In five defects' cells, a cutoff of 600 eV or four k-points moved r²SCAN's shifts by at most 0.01 eV, or 2% of their mean size. Between gases, such shifts were within about 5% of those of PySCF with all electrons, though each metal had only two or three gases. No larger cell was tried, and no second code has repeated a film.", "lab_check": "Against hydroxyls' measured O 1s shifts in eight crystalline hydroxides and oxyhydroxides, r²SCAN's were 14% (0.16 eV) off on average, mostly too small, which passes our bar of 25%. LAK's and HSE06's were 12% off. In amorphous InGaZnO₄, ZnGa₂O₄ and ZnAl₂O₄, seven separations of O 1s from a metal's line, less the same in that metal's own oxide, were 92% (0.23 eV) off in r²SCAN, which misses that bar, though the sources themselves scatter by 0.1 to 0.3 eV. The shifts of metal–metal bonds in GaSe and InSe had the right sign and were 33% too small, but are too few for a test. No shift at a vacancy or a hydride was checked.", "series": "XPS shifts: added H atoms in amorphous InGaZnO₄ (cooled at 3 K/ps)", "cell": {"name": "cell 8, site 166", "atoms_with_no_defect": "In24 Ga24 Zn24 O96", "side_Å": 12.8, "film's_density_g/cm³": 5.88}, "charge": "−1", "hydrogen_is": "a hydroxyl", "atoms_within_4_Å_of_the_defect_or_described_below,_by_their_numbers_in_this_cell,_xyz_in_Å": "H 168: 0.00 0.00 0.00; O 153: 0.34 -0.92 -0.02; O 166: -0.55 1.64 -0.40; Ga 34: 2.04 -0.73 1.01; O 127: 1.50 0.86 1.77; In 12: -2.29 0.67 -0.81; In 6: -0.95 -2.60 0.43; O 137: -2.66 -1.35 -0.17; In 16: 0.93 2.53 -1.70; O 146: -1.69 -0.48 -2.69; Zn 50: -0.19 -1.69 -2.80; O 151: 3.05 -1.21 -0.56; Ga 27: 0.19 1.25 3.08; O 139: -1.49 0.62 3.03; O 165: 2.69 2.15 -0.30; O 98: 1.71 -2.20 2.09; Ga 37: 1.80 2.72 1.30; Zn 67: 2.64 -0.44 -2.29; In 8: -1.29 3.30 1.00; O 80: -1.22 -3.10 -1.81; O 77: 0.79 -3.81 -0.25; O 130: 0.75 3.85 0.10; O 107: 1.68 -2.09 -2.88; O 88: 0.26 3.01 2.53; O 113: 2.14 1.32 -3.05; O 136: -1.61 -2.53 2.58", "about_this_form": ["In r²SCAN this form's highest filled level lies over the conduction edge or within 0.3 eV of it, so in a larger cell the band may take its electrons.", "Its H is bonded as at charge +1, and metals nearby trap the two further electrons. Except in Ga-rich films with no In, such forms nearly always lie over their site's form at +1 in HSE06, even with the Fermi level at the conduction edge.", "The film doesn't go back once this defect is undone, so its changes include a lasting rearrangement."], "atoms": [{"line": "O 1s of atom 153", "is": "a hydroxyl's O", "neighbours_(and_how_many_O_each_metal_has)": "Ga at 2.00 Å (5 O), In at 2.17 Å (6 O); H at 0.987 Å", "from_the_defect_Å": 0.99, "in_the_perfect_film": "Ga at 1.85 Å (4 O), In at 2.12 Å (6 O), Zn at 2.13 Å (4 O), In at 2.52 Å (6 O)", "moved_from_there_Å": 0.43, "initial-state_shift_in_r²SCAN_eV": 0.23, "of_which_the_change_from_the_perfect_film_eV": 0.33, "shift_with_the_hole_eV": {"r²SCAN": 0.77, "LAK": 0.9, "HSE06": 0.74}}, {"line": "In 3d of atom 8", "is": "a metal with a share of the trapped electrons", "neighbours": "O at 2.18, 2.19, 2.30, 2.30 and 2.32 Å; nearest metal Ga at 3.15 Å", "from_the_defect_Å": 3.68, "in_the_perfect_film": "O at 2.14, 2.15, 2.15, 2.18, 2.25 and 2.29 Å; nearest metal Ga at 3.10 Å", "moved_from_there_Å": 0.14, "s_electrons_gained_in_r²SCAN": 0.13, "initial-state_shift_in_r²SCAN_eV": -0.06, "of_which_the_change_from_the_perfect_film_eV": 0.38, "shift_with_the_hole_eV": {"r²SCAN": -1.22, "LAK": -1.26, "HSE06": -1.46}}], "other_atoms_within_4_Å": {"columns": "the atom (and its neighbours), its distance from the defect in Å, its initial-state shift in r²SCAN, and the change in that from the perfect film, in eV", "rows": ["O 166 (In3) 1.77 -0.13 0.53", "Ga 34 (5 O, was 4 O) 2.39 -0.10 -0.11", "O 127 (Ga3) 2.48 -0.26 -0.08", "In 12 (5 O, was 6 O) 2.52 0.14 0.00", "In 6 (6 O) 2.81 -0.08 -0.13", "O 137 (In3Ga) 2.99 0.10 -0.42", "In 16 (6 O) 3.19 0.33 0.21", "O 146 (In2GaZn) 3.22 0.28 0.10", "Zn 50 (4 O) 3.28 0.43 0.07", "O 151 (InGa2Zn) 3.33 0.32 -0.44", "Ga 27 (4 O) 3.33 -0.29 0.11", "O 139 (InGaZn) 3.44 -0.30 0.26", "O 165 (InGa2) 3.46 -0.12 0.08", "O 98 (InGaZn2) 3.49 -0.36 -0.26", "Ga 37 (5 O) 3.51 -0.07 0.05", "Zn 67 (4 O) 3.53 0.37 -0.11", "O 80 (In2GaZn) 3.79 0.11 -0.11", "O 77 (In3Ga) 3.90 -0.30 -0.05", "O 130 (In2Ga2) 3.92 0.09 0.33", "O 107 (In2Zn2) 3.93 0.22 -0.11", "O 88 (InGa2) 3.94 -0.60 -0.03", "O 113 (In2Zn2) 3.95 0.40 0.03", "O 136 (In3Zn) 3.96 -0.31 -0.11"]}, "initial-state_shifts_in_r²SCAN_of_the_cell's_95_O_other_than_a_hydroxyl's": {"mean_change_from_the_perfect_film_of_the_15_within_4_Å_eV": -0.02, "greatest_eV": {"here": 0.77, "at_the_same_sites_in_the_perfect_film": 0.76}, "number_over_+0.8_eV": {"here": 0, "at_the_same_sites_in_the_perfect_film": 0}}, "rough_addition_to_the_shifts_beside_the_defect_if_it_were_alone,_with_no_background_or_free_carriers,_as_a_point_charge_in_the_film's_calculated_static_permittivity_eV": -0.21, "mean_seconds_for_one_hole_on_16_vCPUs,_with_the_last_two_starting_from_r²SCAN's_orbitals": {"the start in PBEsol": 254, "r²SCAN": 468, "LAK": 456, "HSE06": 2814}, "run_times": ["r²SCAN ground state, with core levels and field gradients, in VASP, 2 runs (168 to 169 atoms): 725 to 799 s each on 16 vCPUs (AMD EPYC).", "single points with a core hole in r²SCAN, then LAK, then HSE06, in VASP, 2 runs (169 atoms): 3,751 to 4,237 s each on 16 vCPUs (AMD EPYC).", "LAK ground state, with core levels and field gradients, in VASP (169 atoms): 981 s on 16 vCPUs (AMD EPYC).", "HSE06 ground state, with core levels and field gradients, in VASP (169 atoms): 2,227 s on 16 vCPUs (AMD EPYC)."]}